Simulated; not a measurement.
{"formula": "Fe3Pt12Zn", "space_group": "P4/mmm", "property": "altermagnetism and spin splitting", "method": {"name": "r²SCAN", "program": "dft", "known_error": "Its classing of a given order agreed with a second analysis for all 137 antiferromagnets in our tests, so it is as sure as the calculated order and structure."}, "notes": ["The values leave out spin–orbit coupling.", "The remaining notes are on the crystal's structure and ground state.", "r²SCAN can give a metal moments that are too large, or that the real one lacks, and can choose the wrong order."], "values": {"is_altermagnet": false, "largest_spin_moment_within_a_sphere_μB": 3.59}, "structure": {"cell": {"a": 3.882, "c": 15.567}, "sites": [["Fe", "1a", 0, 0, 0], ["Fe", "2g", 0, 0, 0.2517], ["Pt", "1c", 0.5, 0.5, 0], ["Pt", "1d", 0.5, 0.5, 0.5], ["Pt", "2h", 0.5, 0.5, 0.2491], ["Pt", "4i", 0, 0.5, 0.1246], ["Pt", "4i", 0, 0.5, 0.3736], ["Zn", "1b", 0, 0, 0.5]], "relaxed_in": "r²SCAN", "starting_structure": "a calculated one from the Alexandria database"}, "ground_state": {"method": "r²SCAN", "program": "dft", "energy_above_hull_meV_per_atom": 0, "magnetic_order": "antiferromagnetic"}, "notes_on_the_results": {"notes": ["In the calculated order, spins are opposed in half of the Fe1–Fe1 pairs at 3.88 Å and in half of the Fe2–Fe2 pairs at 3.88 Å. An element's sites are numbered as they come in the structure. The real crystal's pattern can be another.", "It isn't an altermagnet, since a translation takes one spin's atoms to the other's, which makes the two spins' bands the same at every k-point. None of the orders that were searched is one."]}}